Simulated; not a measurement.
{"formula": "C15H12F2N4O", "space_group": "P-1", "property": "refractive index and optical absorption", "method": {"name": "r²SCAN+rVV10 by independent particles, moved to HSE06's gap, without excitons, local fields, phonons or spin–orbit coupling", "program": "dft", "known_error": "In our tests on three crystals of molecules or rare-gas atoms the refractive index was 6 to 9% too high, partly because their relaxed cells are denser than the measured ones."}, "notes": ["Local fields, which are strong in a molecule or a molecular ion, would lower the index most along its bonds, and can halve the birefringence, though they hardly changed a carbonate's.", "The onsets rest on HSE06's gap, which is too narrow in such crystals, and leave out excitons, which lower a real edge and so take back much of that error, or reverse it. In our two tests, that gap lay 0.3 and 0.4 eV above the measured edge of absorption.", "Coordinates of k are in the reciprocal axes of the conventional cell.", "The remaining notes are on the crystal's structure and ground state.", "In a crystal of molecules, the gap in r²SCAN+rVV10 was typically 35 to 45% narrower than by G₀W₀ in our tests."], "structure": {"cell": {"a": 5.966, "b": 7.512, "c": 14.754, "alpha": 90.32, "beta": 79.39, "gamma": 88.13}, "sites": [["C", "2i", 0.0007, 0.4158, 0.3408], ["C", "2i", 0.053, 0.4289, 0.7974], ["C", "2i", 0.0843, 0.4706, 0.2506], ["C", "2i", 0.152, 0.3108, 0.3875], ["C", "2i", 0.2031, 0.0725, 0.5862], ["C", "2i", 0.2227, 0.5347, 0.617], ["C", "2i", 0.2395, 0.0955, 0.1007], ["C", "2i", 0.2746, 0.3781, 0.7561], ["C", "2i", 0.2896, 0.9803, 0.2536], ["C", "2i", 0.3236, 0.1951, 0.0249], ["C", "2i", 0.3514, 0.4313, 0.6663], ["C", "2i", 0.3329, 0.7522, 0.9204], ["C", "2i", 0.3747, 0.0714, 0.1682], ["C", "2i", 0.4095, 0.8544, 0.8433], ["C", "2i", 0.466, 0.7266, 0.9876], ["H", "2i", -0.0119, 0.3872, 0.8671], ["H", "2i", 0.1264, 0.8273, 0.3969], ["H", "2i", 0.0745, 0.0358, 0.1076], ["H", "2i", 0.168, 0.6923, 0.9284], ["H", "2i", 0.258, 0.4327, 0.2185], ["H", "2i", 0.2904, 0.5733, 0.547], ["H", "2i", 0.3264, 0.2863, 0.3501], ["H", "2i", 0.3058, 0.8744, 0.7906], ["H", "2i", 0.3831, 0.2973, 0.792], ["H", "2i", 0.4043, 0.1132, 0.4602], ["H", "2i", 0.4138, 0.9362, 0.2954], ["H", "2i", 0.4092, 0.6498, 0.049], ["O", "2i", 0.3491, 0.979, 0.6147], ["N", "2i", 0.0109, 0.8921, 0.3649], ["N", "2i", 0.0736, 0.9704, 0.2823], ["N", "2i", 0.0878, 0.2473, 0.4684], ["N", "2i", 0.2497, 0.1493, 0.5015], ["F", "2i", 0.1955, 0.2172, 0.9586], ["F", "2i", 0.4355, 0.6242, 0.3761]], "relaxed_in": "r²SCAN+rVV10", "starting_structure": "a measured one from the Crystallography Open Database"}, "values": {"refractive_index_at_long_wavelengths": 1.87, "electronic_permittivity": 3.5, "refractive_index_at_589_nm": 1.97, "refractive_index_at_589_nm_by_polarisation": {"at 31° from b": 1.55, "nearly perpendicular to the bc plane": 1.98, "at 31° from c": 2.32}, "birefringence_at_long_wavelengths": 0.609, "birefringence_at_589_nm": 0.766, "abbe_number": 9.9, "onset_of_direct_absorption_at_1_per_μm_eV": 3.53, "onset_above_band_gap_eV": 0.04, "onset_of_direct_absorption_at_10_per_μm_eV": 3.54, "direct_absorption_at_589_nm_per_μm": 0, "efficiency_of_an_ideal_solar_cell_0.5_μm_thick_by_direct_absorption_percent": 1.2}, "ground_state": {"method": "r²SCAN+rVV10", "program": "dft", "energy_above_hull_meV_per_atom": 326, "magnetic_order": "none"}, "notes_on_the_results": {"notes": ["Every transition is moved up by 0.78 eV, which makes the least direct gap 3.53 eV, as in HSE06. The band gap in HSE06 is 3.49 eV, and without phonons nothing is absorbed between the two.", "The transition across r²SCAN+rVV10's least direct gap, at a point near k = (0.02, −0.19, 0.09), is allowed: its Kane energy 2|p|²/m is 1.30 eV, as a mean over polarisations.", "Some polarisation reaches 1 per μm at 3.53 eV, and at 3.88 eV all of them do, a spread of 0.35 eV. The first polarisation lies at 29° from c and the last at 35° from b, 82° apart.", "Up to 11 eV, the mean ε₂, smoothed by 0.1 eV, has peaks of 6.3 at 3.8 eV, 3.3 at 6.2 eV and 2.4 at 7.1 eV.", "The remaining notes are on the crystal's structure and ground state.", "Its volume ends 8% smaller than in the measured structure from which it began. The calculation leaves out thermal and zero-point expansion."]}, "run_times": {"this_property": ["HSE06 single point with band energies (68 atoms, 16 k-points, bands at 5 k-points): 42 s on 32 vCPUs (Intel Xeon).", "r²SCAN+rVV10 single point with independent-particle optics (68 atoms, 30 k-points, 272 bands, k·p interpolation between the k-points): 82 s on 16 vCPUs (Intel Xeon).", "r²SCAN+rVV10 single point with independent-particle optics (68 atoms, 30 k-points, 1 k-point for the optics, 94 empty bands): 63 s on 16 vCPUs (Intel Xeon).", "Together these used 61 vCPU-minutes."]}}